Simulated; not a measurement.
{"formula": "Li4FeSbTe2O12", "space_group": "P1", "property": "effective masses", "method": {"name": "r²SCAN+U without spin–orbit coupling or phonons, as the bare bands' conductivity masses, averaged over each edge's carriers at 300 K", "program": "The DFT code and BoltzTraP2 26.3.1"}, "notes": ["A carrier's mass is the harmonic mean over directions.", "The distance to the next band is the least at one k-point, among the states within 0.1 eV of the edge.", "The moments are held in their order, which a real crystal may have lost at 300 K. Another order, even of nearly the same energy, can halve or double a heavy mass.", "Values are capped at 50 mₑ. A heavier mass is only rough, and the interpolation's noise can make it far too light.", "The calculated cell is nearly 4 copies of a smaller one. That folds the bands, so the next band can be the same one, brought from another wavevector.", "These masses can depend strongly on the U, and with the same U two codes differed by a quarter in one of our tests. Real carriers in such a crystal may hop as small polarons, which are left out.", "The remaining notes are on the crystal's structure and ground state.", "In our tests on oxides, the gap in r²SCAN with a U missed measured ones by 0.5 eV on average, and was about as often too wide as too narrow.", "r²SCAN+U can choose the wrong magnetic order, or give one to a crystal that really has none."], "caution": "Some of these results are doubtful; see the notes after them.", "values": {"electron_mass_mₑ": 0.71, "electron_masses_by_direction_mₑ": {"at 16° from [011]": 0.56, "at 12° from [01−1]": 0.78, "at 12° from the normal to the bc plane": 0.86}, "electron_density_of_states_mass_mₑ": 0.68, "effective_density_of_conduction_states_at_300_K_per_cm3": 1.4e+19, "distance_to_the_next_conduction_band_of_its_spin_eV": 0.42, "hole_mass_mₑ": 6.5, "hole_masses_by_direction_mₑ": {"at 7° from [110]": 2.6, "at 10° from [1−10]": 16, "at 2° from the normal to the ab plane": "over 50"}, "hole_density_of_states_mass_mₑ": 9.2, "effective_density_of_valence_states_at_300_K_per_cm3": 7e+20, "distance_to_the_next_valence_band_of_its_spin_eV": 0.09}, "structure": {"cell": {"a": 5.086, "b": 5.362, "c": 7.401, "alpha": 85.91, "beta": 89.95, "gamma": 89.9}, "sites": [["Li", "1a", 0, 0, 0], ["Li", "1a", 0.0059, 0.0192, 0.5403], ["Li", "1a", 0.5015, 0.463, 0.9932], ["Li", "1a", 0.5078, 0.4831, 0.5358], ["Fe", "1a", 0.0044, 0.4387, 0.736], ["Sb", "1a", 0.5036, 0.92, 0.236], ["Te", "1a", 0.0046, 0.4215, 0.2342], ["Te", "1a", 0.5028, 0.9237, 0.7331], ["O", "1a", 0.1291, 0.3975, 0.9949], ["O", "1a", 0.1772, 0.0971, 0.2961], ["O", "1a", 0.2055, 0.7378, 0.6609], ["O", "1a", 0.3132, 0.2195, 0.6669], ["O", "1a", 0.3261, 0.5911, 0.2958], ["O", "1a", 0.3705, 0.9033, 0.984], ["O", "1a", 0.6414, 0.9052, 0.4822], ["O", "1a", 0.6721, 0.6068, 0.7826], ["O", "1a", 0.7001, 0.2263, 0.1541], ["O", "1a", 0.8132, 0.0964, 0.7837], ["O", "1a", 0.8166, 0.7251, 0.1554], ["O", "1a", 0.8761, 0.4038, 0.4708]], "relaxed_in": "r²SCAN+U (U = 2.5 eV on Fe)", "starting_structure": "a calculated one from the Materials Project"}, "ground_state": {"method": "r²SCAN+U", "program": "dft", "energy_above_hull_meV_per_atom": 23, "magnetic_order": "antiferromagnetic"}, "notes_on_the_results": {"notes": ["Holes: 2.59 mₑ at 7° from [110], 16.1 at 10° from [1−10] and 78 at 2° from the normal to the ab plane, with a harmonic mean of 6.51. Their density-of-states mass, with all bands and valleys, is 9.24 mₑ. At the edge's own wavevector, the next band of its spin lies 0.29 eV lower. Among the states within 0.1 eV of the edge, that vertical distance falls to about 0.09 eV."], "on_the_method": {"known_error": "We have no test on magnets or on bands as narrow as its holes', whose masses depend strongly on the functional and the U, and whose real carriers often hop as small polarons."}}, "run_times": {"this_property": ["r²SCAN+U single point with band energies, 5 runs (40 atoms, 96 k-points, spin-polarised): from 3.8 min (bands at 68 k-points) to 7.7 min (bands at 320 k-points) on 16 vCPUs (Intel Xeon), summing to 32 min.", "BoltzTraP2, band interpolation and Boltzmann transport (40 atoms, 10 bands, 591 irreducible k-points): 6 s on 4 vCPUs (AMD EPYC).", "Together these used 8.5 vCPU-hours."]}}